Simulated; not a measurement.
{"material": "amorphous Ge₃₁Te₃₇Se₃₂", "nominal_atomic_percent": {"Ge": 31.0, "Se": 32.0, "Te": 37.0}, "how_its_cells_were_made": "A learned potential (a NEP) cooled 6 melts of about 100 atoms (starting temperature 1200 K) at 0.7 K/ps, under 0.3 GPa, and another, PET-MAD, annealed them. VASP, in r²SCAN+rVV10 without spin, then relaxed each glass's atoms and volume at 0 K. The melts were cooled under a load, which was chosen to bring six trial glasses near their measured densities. So fast a quench leaves more disorder than a real glass has, and the composition may really crystallise or unmix.", "cell": "Number 5 of 6. One cell's values scatter about the glass's.", "atoms_in_the_cell": {"Ge": 31, "Se": 32, "Te": 37}, "structure": {"method": "A learned potential's quench, last relaxed in r²SCAN+rVV10 by our DFT code.", "cubic_cell_side_angstrom": 14.907, "positions_angstrom": {"Ge": [[8.07, 9.98, 0.32], [12.82, 4.01, 12.91], [0.2, 3.54, 0.73], [5.19, 13.53, 11.04], [3.46, 5.86, 5.45], [7.37, 2.74, 1.11], [7.98, 9.24, 11.78], [10.95, 0.1, 4.76], [11.75, 8.15, 5.92], [4.07, 1.96, 9.7], [13.88, 5.67, 6.78], [1.43, 12.22, 6.49], [3.33, 4.12, 3.75], [9.8, 9.4, 3.44], [13.05, 13.5, 7.42], [5.76, 14.5, 2.17], [3.23, 13.18, 3.5], [12.97, 2.24, 7.19], [10.43, 1.92, 14.48], [6.34, 3.52, 7.12], [11.47, 2.31, 1.98], [14.64, 11.71, 14.57], [13.48, 0.26, 13.69], [0.53, 10.66, 3.27], [12.62, 9.62, 1.75], [1.82, 2.81, 7.08], [1.07, 5.58, 12.8], [6.43, 10.27, 10.1], [8.57, 13.62, 9.64], [5.21, 5.2, 2.48], [0.63, 8.9, 13.32]], "Se": [[0.06, 13.46, 13.03], [9.47, 11.15, 1.89], [0.08, 10.49, 5.6], [13.08, 13.96, 5.07], [10.5, 3.65, 12.74], [4.57, 2.05, 12.01], [9.03, 4.25, 1.81], [2.82, 10.97, 2.76], [9.19, 10.67, 13.23], [0.33, 13.15, 8.34], [8.07, 1.47, 14.18], [1.18, 7.05, 14.64], [6.74, 1.55, 3.08], [12.45, 0.5, 8.72], [4.52, 11.25, 11.13], [8.05, 7.6, 0.23], [1.78, 3.56, 13.85], [14.78, 8.59, 2.41], [11.75, 10.19, 4.6], [13.83, 5.78, 11.67], [9.24, 13.74, 5.81], [4.93, 4.06, 9.09], [10.58, 0.04, 2.44], [1.85, 10.71, 14.26], [7.45, 13.66, 11.76], [1.67, 14.03, 5.01], [5.74, 5.77, 6.19], [14.89, 2.08, 5.79], [1.7, 1.99, 9.29], [13.11, 4.73, 0.27], [5.52, 13.14, 4.13], [13.2, 4.15, 8.55]], "Te": [[11.44, 11.51, 7.95], [6.95, 13.43, 0.14], [14.18, 1.14, 1.21], [5.55, 8.07, 8.94], [11.05, 14.36, 13.66], [3.48, 8.3, 4.68], [11.07, 2.61, 5.44], [1.71, 5.47, 7.43], [10.86, 7.36, 2.16], [1.28, 8.61, 10.79], [0.9, 4.66, 2.97], [7.71, 0.82, 6.36], [14.0, 1.96, 11.85], [8.65, 1.29, 8.91], [3.06, 8.94, 7.73], [7.49, 5.03, 3.85], [13.38, 8.0, 7.92], [6.37, 7.7, 13.18], [7.79, 9.05, 4.98], [5.69, 10.99, 0.45], [13.96, 12.49, 2.06], [3.56, 14.73, 12.65], [7.78, 5.79, 10.25], [9.44, 8.3, 7.1], [12.4, 6.07, 4.42], [7.44, 11.71, 8.18], [3.23, 14.89, 1.58], [13.06, 9.75, 13.68], [4.15, 7.48, 1.99], [4.92, 14.64, 8.67], [9.79, 7.65, 10.74], [5.36, 4.07, 0.18], [2.93, 6.44, 11.18], [3.83, 11.51, 7.11], [10.91, 12.57, 10.4], [3.77, 2.16, 5.42], [8.79, 4.52, 8.01]]}}, "density": {"method": "The volume that VASP's r²SCAN+rVV10 gave after the learned potential's quench.", "known_error": "It was about 4% under the measured density in 32 chalcogenide glasses and films.", "g_per_cm3": 4.76}, "thermal_conductivity": {"method": "Calculated by the harmonic theory of Allen and Feldman, in r²SCAN+rVV10 without spin, by our plane-wave PAW DFT code. That relaxed the cell's atoms again at its volume, to 0.003 eV/Å, and found its force constants by perturbation theory, at 300 eV and Γ. They were interpolated to 4×4×4 wavevectors, with the long-ranged forces of the Born charges. A mode's diffusivity sums its couplings to the others by the heat flux, and we gave that sum's delta function a Gaussian's standard deviation of 0.34 meV, which is four spacings of the lower half of the modes. The modes have Bose–Einstein statistics, and the structure is frozen at every temperature. Anharmonicity, the long free paths of sound waves, any electrons' heat and a film's interfaces are left out.", "known_error": "It usually reads low, and it failed its check on changes. For about 35 chalcogenide glasses and films at room temperature, it gave a median of about 0.75 of the measured value, and 0.6 to 1.15 for eight in ten. Most bulk selenides read about 0.7, as did Ge₂Sb₂Te₅, the best-measured film, while one laboratory's films and two Te-rich glasses mostly read high. It followed the changes among bulk Ge–Ga–Se glasses, but among like tellurides it did worse than assuming none. Other temperatures are unchecked, and many such glasses soften or crystallise below 600 K.", "at_300_k_w_per_m_k": 0.124, "along_x_y_and_z_at_300_k_w_per_m_k": [0.118, 0.141, 0.113], "by_temperature_w_per_m_k": {"100 K": 0.115, "150 K": 0.12, "200 K": 0.122, "250 K": 0.124, "300 K": 0.124, "400 K": 0.125, "500 K": 0.125, "600 K": 0.126}}, "dielectric_response": {"method": "Perturbation theory in r²SCAN+rVV10 by our DFT code, on one shifted k-point, with the ions' part from the harmonic modes at Γ. One soft mode can dominate that part in a cell.", "known_error": "These weren't checked against measurements, and defect levels in a quenched cell's gap can inflate them. In 99 chalcogenide cells the electronic constant was a median 6% above that of a method in VASP, and the static one 9%. In this cell, the program warned that the k-points may be too few for this response.", "electronic_dielectric_constant": 9.32, "static_dielectric_constant": 16.7, "mean_born_charges_e": {"Ge": 2.16, "Se": -1.48, "Te": -0.53}}, "run_times": ["r²SCAN+rVV10 relaxation, perturbation theory with a field and Allen–Feldman sums in our DFT code (100 atoms): 2,753 s on 16 vCPUs (AMD EPYC)."]}